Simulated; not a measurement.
{"formula": "SmEr3S6", "space_group": "P2_1/m", "property": "surface energy and band edges", "of": {"face": "(1 0 0)", "terminations": ["S, with Er at 0.59 Å beneath it as cut", "S, with Er at 0.35 Å beneath it as cut"]}, "method": {"name": "r²SCAN on a slab, with HSE06 for the band edges that are marked so", "program": "our DFT code", "known_error": "In our tests on ten faces, ionisation energies were on average 0.4 eV off in HSE06 and 0.8 in r²SCAN, and up to 1.1 and 1.7 too low (MgO), and seven faces' affinities 0.3 and 0.4 eV off on average, and up to 0.9 and 1.2; the surface energy is untested."}, "notes": ["The cut breaks 9.1 Er–S (2.68 to 2.90 Å) and 4.5 Sm–S (3.00 Å) bonds per nm², for the two new faces together.", "The slab's two sides differ, so its energy and stress are their means, and any pair of numbers is in the order of the terminations.", "The slab is bare and stoichiometric. A learned potential (PET-OMat) chose its cut and starting positions, from which r²SCAN relaxed it, with its middle held. A reconstruction may have been missed.", "The remaining notes are on the crystal's structure and ground state.", "Sm and Er are calculated as trivalent, with their 4f electrons held in the core, so those moments and levels are left out. Their PAW files are pslibrary's, regenerated with an added f projector that was set by agreement with VASP.", "Sm's empty 4f level may really lie below the conduction band, and narrow the gap.", "The gap in r²SCAN is typically 20 to 30% too narrow, by our tests."], "structure": {"cell": {"a": 10.965, "b": 3.933, "c": 11.23, "beta": 108.84}, "sites": [["Sm", "2e", 0.0475, 0.25, 0.1938], ["Er", "2e", 0.1613, 0.25, 0.5858], ["Er", "2e", 0.4384, 0.25, 0.3324], ["Er", "2e", 0.681, 0.25, 0.0023], ["S", "2e", 0.1159, 0.25, 0.9633], ["S", "2e", 0.3955, 0.25, 0.56], ["S", "2e", 0.4775, 0.25, 0.1122], ["S", "2e", 0.738, 0.25, 0.7733], ["S", "2e", 0.8046, 0.25, 0.2511], ["S", "2e", 0.9183, 0.25, 0.5949]], "relaxed_in": "r²SCAN", "starting_structure": "a calculated one from the Materials Project", "slab": {"atoms": 40, "thickness_A": 20.8, "surface_cell": {"a": 3.93, "b": 11.23, "gamma": 90.0}}}, "values": {"mean_surface_energy_J_per_m2": 0.85, "ionisation_energy_eV": [5.33, 5.49], "electron_affinity_eV": [3.97, 4.13], "ionisation_energy_hse06_eV": [5.66, 5.82], "electron_affinity_hse06_eV": [3.83, 3.99], "mean_tensile_surface_stress_averaged_over_directions_N_per_m": 0.2, "outer_atoms_move_out_from_slab_middle_A": [{"S": -0.01}, {"S": 0.18}]}, "ground_state": {"method": "r²SCAN", "program": "our DFT code", "energy_above_hull_meV_per_atom": 0, "magnetic_order_without_4f_moments": "none"}, "notes_on_the_results": {"notes": ["The band edges leave out the 4f levels of Sm and Er, which may really lie in the gap and set the ionisation energy or the affinity."]}, "run_times": {"this_property": ["The learned potential PET-OMat, first guess at the structure, which DFT may not use (20 atoms): 14 s on 4 vCPUs (AMD EPYC).", "The learned potential PET-OMat, screening and relaxations of candidate slabs, 3 runs (at most 128 atoms): from 1.7 min (1 face) to 8.2 min (13 faces) on 16 vCPUs, summing to 12 min.", "Our DFT code, r²SCAN relaxation in a fixed cell, 6 runs (cell with vacuum): from 14 s (20 atoms, 10 k-points, 6 steps) to 1.9 min (100 atoms, 5 k-points, 7 steps) on 16 vCPUs (AMD EPYC), summing to 4.3 min.", "Our DFT code, r²SCAN single point, 7 runs: from 8 s (20 atoms, 80 k-points) to 64 s (100 atoms, 8 k-points, cell with vacuum) on 16 vCPUs (AMD EPYC), summing to 3.2 min.", "Our DFT code, r²SCAN single point, 7 runs (20 atoms): from 14 s (8 k-points, cell with vacuum) to 21 s (12 k-points, cell with vacuum) on 4 vCPUs (AMD EPYC), summing to 2.2 min.", "Our DFT code, r²SCAN single point with band energies, 3 runs (cell with vacuum): from 36 s (40 atoms, 12 k-points, bands at 21 k-points) to 1.9 min (100 atoms, 8 k-points, bands at 15 k-points) on 16 vCPUs (AMD EPYC), summing to 3.1 min.", "Our DFT code, r²SCAN single point with band energies, 2 runs (20 atoms, bands at 1 k-point): 13 s (18 k-points) and 20 s (48 k-points) on 4 vCPUs (AMD EPYC).", "Our DFT code, HSE06 single point, 2 runs: 2.5 min (20 atoms, 48 k-points) and 32 min (60 atoms, 5 k-points, cell with vacuum) on 32 vCPUs (AMD EPYC).", "Our DFT code, HSE06 single point, 2 runs (20 atoms, 8 k-points, cell with vacuum): 3.9 to 5.0 min each on 16 vCPUs.", "Together these used 27 vCPU-hours.", "These runs were for 3 cuts of its faces together."]}}